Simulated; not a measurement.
{"formula": "Mo6Co6C", "space_group": "Fd-3m", "property": "plasma frequency and Fermi velocity", "method": {"name": "r²SCAN", "program": "The DFT code and BoltzTraP2 26.3.1", "known_error": "In our tests on 28 metals, its plasma frequencies missed the measured ones by 13% in the median and were mostly too high, most of all in the magnets Fe and FeSn, at 1.7 and 2.6 times the measured."}, "notes": ["BoltzTraP2 interpolated the bands from 165 irreducible k-points. The sums over the Fermi surface are at 300 K, without spin–orbit coupling. The plasma frequency is Drude's, unscreened. All electrons are taken to have one mean free path λ, which isn't calculated. Correlations that make electrons heavier are left out.", "These are the figures of the magnetic order that is given, and can change much with that order.", "The remaining notes are on the crystal's structure and ground state.", "r²SCAN puts the magnetic metals Cr, Fe and Co too low in energy beside many of their compounds, so one that has been made can seem unstable, most of all where that element is among its competing phases.", "r²SCAN can give a metal moments that are too large, or that the real one lacks, and can choose the wrong order."], "structure": {"origin_choice": 2, "cell": {"a": 10.887}, "sites": [["Mo", "48f", 0.429, 0.125, 0.125], ["Co", "16c", 0, 0, 0], ["Co", "32e", 0.2051, 0.2051, 0.2051], ["C", "8b", 0.375, 0.375, 0.375]], "relaxed_in": "r²SCAN", "starting_structure": "a calculated one from the Materials Project"}, "values": {"plasma_frequency_eV": 2.61, "rms_fermi_velocity_1e5_m_per_s": 2.17, "resistivity_times_mean_free_path_1e-16_ohm_m2": 17.8, "spin_polarisation_of_current_percent": 24}, "ground_state": {"method": "r²SCAN", "program": "dft", "energy_above_hull_meV_per_atom": 33, "magnetic_order": "ferromagnetic"}, "notes_on_the_results": {"notes": ["The mean plasma frequency is 2.05 eV for the majority spin and 1.61 eV for the minority spin, which add in squares. In these sums the two spins have 0.20 and 0.49 states per eV and atom, with root-mean-square velocities of 3.20 and 1.58 × 10⁵ m/s. With one relaxation time, the current's spin polarisation is 24%, in favour of the majority spin."]}, "run_times": {"this_property": ["r²SCAN single point with band energies, 10 runs (26 atoms, 7×7×7 k-mesh, spin-polarised): from 23 s (bands at 35 k-points) to 92 s (bands at 160 k-points) on 16 vCPUs (AMD EPYC), summing to 9.3 min.", "BoltzTraP2, band interpolation and Boltzmann transport, 4 runs (26 atoms): from 8 s (33 bands, 16 irreducible k-points) to 10 s (33 bands, 165 irreducible k-points) on 4 vCPUs (AMD EPYC), summing to 36 s.", "Together these used 2.5 vCPU-hours."]}}